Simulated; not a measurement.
{"material": "A free film of brookite (Pbca) TiO2 with (001) faces, 3 layers of cations thick, at its crystal's own lattice, bare", "series": ["A free film of brookite (Pbca) TiO2 with (001) faces, at its crystal's own lattice, bare. What changes is the thickness."], "method": "Plane-wave PAW DFT in VASP 6.6.1, with static nuclei and a 600 eV cutoff, on a neutral periodic film of Ti12O24 with 14 Å of vacuum and a dipole correction. It was cut from the crystal's r²SCAN+rVV10 structure (indexed on a cell of 9.167, 5.441 and 5.123 Å at 90.0°, 90.0° and 90.0°), with a face of 5.441 × 9.167 Å at 90.0°. Energies are on a 2×1 k-mesh that is shifted off Γ. Levels are on a 2×2 one with Γ, which can miss a band's edge, and so are HSE06's energies, as differences from r²SCAN+rVV10's. One-shot HSE06 is HSE06's energy and levels on r²SCAN+rVV10's orbitals, without self-consistency. There is no vibrational energy, substrate or electrode. The learned potential PET-MAD, with an electrostatic term of ours, relaxed 522 arrangements of a face on 2 cuts of the crystal, with the inside held, and then 64 whole films. It also relaxed 10 starts made from the forms that like films take at another thickness or strain, in a smaller cell or in a like compound. With steps from PET-MAD, r²SCAN+rVV10 relaxed 5 structures, and this is the lowest that keeps the phase. The others ended +0.00, +0.00, -1.03 and -2.38 eV from it. No larger cell was searched, and no other phase unless this film or a like one fell into it. Every atom was free, with no symmetry. The other functionals' values are single points on that structure and on its crystal's. By our own marks, a film keeps its phase if at most a twentieth of its middle layers' bonds break, as few are new, and as vectors they lie within 0.35 Å of the crystal's on average. A bond that moves by over 1.2 Å counts as broken.", "known_errors": ["r²SCAN+rVV10's bare surface energies, as means over Wulff shapes, against 17 measured on oxides, nearly all by calorimetry on powders: 28% off on average (our mark is 25%), and 7 are too large in size; the changes between them are 79% off (mark 50%), and 37 of 49 go the right way. This missed our marks. The measurements disagree too: monoclinic ZrO2 has 3.45 J/m² by its heat of solution (Radha et al., 2009), and 1.93 by that of adsorbing water (Drazin and Castro, 2015).", "r²SCAN+rVV10's shifts of the outer atoms, against 18 from diffraction on TiO2, Al2O3, MgO and ZnO: 64% off on average (our mark is 40%), and 12 are too large in size; 16 of 18 have the right sign. This missed our marks.", "The crystals' ionisation energies in HSE06, one-shot or self-consistent, against 9 from photoemission on oxides and GaN: 7% off on average (our mark is 10%), and 3 are too large in size; the changes between them are 71% off (mark 50%), and 24 of 27 go the right way. This missed our marks.", "A search with twice the effort, from another seed, found a lower form, by over 0.02 J/m², in 0 of 40 bare films that keep their phase. The largest gain was 0.00 J/m², or 0% of their mean surface energy.", "The records give the forms so found, but a film with no such start may have missed as much.", "In PBEsol, Quantum ESPRESSO's energies for each area differ from VASP's by 1.1% on average, in 82 of our bare films.", "On average over the 83 of our bare TiO2 films that had both, one-shot HSE06 differs from self-consistent HSE06 by 1.2% in the energy for each area, -0.04 eV (-0.4%) in the ionisation energy and +0.40 eV (+10.1%) in the gap.", "All these functionals put the anatase, brookite and α-PbO₂-type crystals under rutile, but calorimetry has the first two 27 and 7 meV per cation over it (Ranade et al., 2002), so comparisons of TiO2's phases are biased against rutile."], "doubts": ["Some of these results are doubtful; see the notes after them."], "thickness_at_the_crystal's_density_nm": 0.77, "r²SCAN+rVV10_phase": "Of the 48 bonds that its middle has as cut, it has broken 0, and it has made 0 new. As vectors they lie 0.22 Å from the crystal's. The coordination there is 5.9. So it keeps its phase. It is only metastable, as another film that was found lies 2.38 eV a cell (198 meV per cation) lower in r²SCAN+rVV10, at the same lattice. Of the 48 bonds that that one's middle has as cut, it has broken 16, and it has made 0 new. As vectors they lie 1.14 Å from the crystal's. The coordination there is 5.7. So it has left its phase, as it was cut. Of the compound's crystals that we calculated, each turned and strained to fit, the nearest to its middle is rutile (P4₂/mnm), with the atoms a root-mean-square 0.93 Å off, and the next is brookite (Pbca), at 0.95 Å. That is no close fit.", "energies": {"about": "The film's energy over that of its crystal, for the area of its two faces, so it's their mean.", "surface_energy_J_per_m2": {"r²SCAN+rVV10": 1.499, "r²SCAN": 1.287, "PBEsol": 1.182, "LDA": 1.434, "one-shot HSE06": 1.182, "HSE06": 1.19, "spread_as_percent_of_the_main_value": 21}, "the_compound's_usual_phase": "rutile (P4₂/mnm)", "the_film's_energy_over_that_phase's_crystal_meV_per_cation": {"r²SCAN+rVV10": 761.9, "r²SCAN": 639.1, "PBEsol": 571.2, "LDA": 712.2, "one-shot HSE06": 570.9, "HSE06": 575.5}, "its_own_crystal's_part_of_that_meV_per_cation": {"r²SCAN+rVV10": -15.8, "r²SCAN": -28.7, "PBEsol": -41.9, "LDA": -31.7, "one-shot HSE06": -42.7, "HSE06": -41.7}}, "r²SCAN+rVV10_stress": {"about": "The film's stress beyond its crystal's, as the mean of its two faces. It's positive where a face would shrink, and x is along the cell's first axis.", "surface_stress_N_per_m": {"xx": 2.68, "yy": 1.9, "xy": -0.02}}, "levels_eV": {"the_top's_vacuum_over_the_bottom's": {"r²SCAN+rVV10": 0.0, "r²SCAN": 0.0, "PBEsol": 0.0, "LDA": 0.0, "HSE06": 0.0}, "about_the_edges": "Against the vacuum beside each face. The film's own edges are its last filled and first empty levels, wherever in the film they lie. The crystal's edges are those of the bulk, placed by the mean potential at the middle layers' cations, so they leave out surface states and confinement.", "the_film's_own_edges": {"r²SCAN+rVV10": {"top": {"ionisation_energy": 6.91, "electron_affinity": 4.63}, "bottom": {"ionisation_energy": 6.91, "electron_affinity": 4.63}, "gap": 2.27}, "one-shot HSE06": {"top": {"ionisation_energy": 7.61, "electron_affinity": 3.72}, "bottom": {"ionisation_energy": 7.61, "electron_affinity": 3.72}, "gap": 3.89}, "HSE06": {"top": {"ionisation_energy": 7.61, "electron_affinity": 4.16}, "bottom": {"ionisation_energy": 7.61, "electron_affinity": 4.16}, "gap": 3.45}}, "the_crystal's_edges": {"r²SCAN+rVV10": {"top": {"ionisation_energy": 7.45, "electron_affinity": 4.73}, "bottom": {"ionisation_energy": 7.45, "electron_affinity": 4.73}, "gap": 2.72}, "one-shot HSE06": {"top": {"ionisation_energy": 8.14, "electron_affinity": 3.9}, "bottom": {"ionisation_energy": 8.14, "electron_affinity": 3.9}, "gap": 4.24}, "HSE06": {"top": {"ionisation_energy": 8.2, "electron_affinity": 4.33}, "bottom": {"ionisation_energy": 8.2, "electron_affinity": 4.33}, "gap": 3.86}}}, "r²SCAN+rVV10_structure": {"about": "Coordinations are Hoppe's effective ones, with their weighted bond lengths. An anion's charge is Bader's, with its hydrogens'. A face's anions are those down to 1.2 Å under its outer layer of cations. As cut, each layer has cations at more than one height, and the spacings are between the layers' mean heights, not between single planes.", "space_group_within_0.05_A": "Pca2_1", "its_cut_leaves_two_like_faces": true, "the_crystal": {"coordination": 5.8, "bond_A": 1.943, "bader_charge_e": 2.35, "anions": ["16 O on 3 cations at 1.96 Å, -1.18 e"]}, "layers_of_cations_from_the_top": {"coordination": [4.3, 5.9, 4.3], "bond_A": [1.876, 1.95, 1.876], "bader_charge_e": [2.28, 2.34, 2.28]}, "spacings_between_them_A": [2.544, 2.544], "their_changes_from_the_crystal's_percent": [-0.7, -0.7], "each_face's_anions_and_any_foreign_ones_inside": {"top": ["4 O on 2 cations at 1.85 Å, -1.10 e", "4 O on 3 cations at 1.98 Å, -1.18 e"], "bottom": ["4 O on 2 cations at 1.85 Å, -1.10 e", "4 O on 3 cations at 1.98 Å, -1.18 e"]}, "cell_A": [[5.441, 0.0, 0.0], [0.0, 9.167, 0.0], [0.0, 0.0, 21.7]], "fractional_positions": {"O": "0.6536 0.7324 0.6766; 0.1538 0.7670 0.6766; 0.6432 0.0259 0.6434; 0.1432 0.4736 0.6433; 0.1416 0.9943 0.6014; 0.6417 0.5058 0.6010; 0.9097 0.7182 0.5641; 0.4101 0.7822 0.5640; 0.5940 0.2260 0.5510; 0.0943 0.2740 0.5507; 0.8206 0.9958 0.5193; 0.3205 0.5046 0.5191; 0.3203 0.0047 0.4809; 0.8207 0.4958 0.4807; 0.0943 0.7740 0.4493; 0.5940 0.7260 0.4490; 0.4101 0.2822 0.4360; 0.9097 0.2182 0.4359; 0.6416 0.0058 0.3990; 0.1417 0.4944 0.3986; 0.1431 0.9737 0.3567; 0.6432 0.5261 0.3566; 0.6535 0.2326 0.3234; 0.1538 0.2671 0.3234", "Ti": "0.4329 0.8564 0.6440; 0.9328 0.6434 0.6440; 0.8596 0.1054 0.5905; 0.3598 0.3946 0.5904; 0.1032 0.8693 0.5262; 0.6032 0.6309 0.5260; 0.6031 0.1308 0.4739; 0.1031 0.3693 0.4739; 0.3594 0.8946 0.4096; 0.8599 0.6054 0.4095; 0.4328 0.3566 0.3560; 0.9328 0.1436 0.3560"}}, "notes_on_the_results": {"doubts": ["Any faces with which it leaves its phase are passed over, so its faces needn't be those that it has at other thicknesses.", "No barrier towards the lower film was calculated, so this one may only rest on a shoulder on the way there."]}, "run_times": ["a crystal's r²SCAN+rVV10 relaxation in VASP, with steps from PET-MAD, 2 runs (12 to 24 atoms): 394 to 976 s each on 16 vCPUs (AMD EPYC, Intel Xeon).", "a search of the faces with the learned potential PET-MAD, 3 runs (36 atoms): 229 to 289 s each on 16 vCPUs (AMD EPYC, Intel Xeon).", "a film's r²SCAN+rVV10 relaxation in VASP, with steps from PET-MAD, 5 runs (36 atoms): 385 to 2,068 s each on 16 vCPUs (AMD EPYC, Intel Xeon).", "relaxations with the learned potential PET-MAD, 3 runs (36 atoms): 28 to 65 s each on 8 vCPUs (AMD EPYC).", "a film's single points in VASP, in r²SCAN+rVV10, r²SCAN, PBEsol and the LDA, with Bader's charges by critic2 (36 atoms): 688 s on 16 vCPUs (AMD EPYC).", "a film's one-shot HSE06 single point in VASP, after one in r²SCAN+rVV10 (36 atoms): 494 s on 16 vCPUs (AMD EPYC).", "a film's HSE06 single point in VASP, after one in r²SCAN+rVV10 (36 atoms): 3,542 s on 32 vCPUs (AMD EPYC).", "a crystal's single points in VASP, in r²SCAN+rVV10, r²SCAN, PBEsol and the LDA, with Bader's charges by critic2, 2 runs (6 to 24 atoms): 170 to 580 s each on 8 vCPUs (AMD EPYC).", "a crystal's one-shot HSE06 single point in VASP, after one in r²SCAN+rVV10, 2 runs (24 atoms): 318 to 511 s each on 16 vCPUs (AMD EPYC).", "a crystal's HSE06 single point in VASP, after one in r²SCAN+rVV10, 3 runs (6 to 24 atoms): 2,179 to 6,388 s each on 32 vCPUs (AMD EPYC, Intel Xeon).", "a crystal's single points in VASP, in r²SCAN+rVV10, r²SCAN, PBEsol and the LDA, with Bader's charges by critic2 (24 atoms): 640 s on 16 vCPUs (AMD EPYC).", "a crystal's r²SCAN+rVV10 relaxation in VASP, with steps from PET-MAD, 2 runs (6 atoms): 218 to 370 s each on 8 vCPUs (AMD EPYC, Intel Xeon).", "a crystal's one-shot HSE06 single point in VASP, after one in r²SCAN+rVV10 (6 atoms): 351 s on 8 vCPUs (AMD EPYC)."]}